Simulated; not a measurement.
{"formula": "GdInCl6", "space_group": "C2", "property": "refractive index and optical absorption", "method": {"name": "r²SCAN+rVV10 by independent particles, moved to HSE06's gap, without excitons, local fields, phonons or spin–orbit coupling", "program": "dft", "known_error": "We have no test on magnets, and in our tests on 54 other crystals with direct gaps over 1.2 eV, it missed the refractive index measured below the gap by 3% on average."}, "notes": ["In a magnet one shift for all transitions is crude, and those within an ion's own shell, which colour many such crystals, are missing. Local fields would lower the index and the absorption most for light polarised perpendicular to its layers. In our tests on four layered semiconductors, that index less the one within the layers was 0.2 to 0.6 too high, so a large birefringence may be half the real one, and a small one many times too small or of the wrong sign. r²SCAN+rVV10 misplaces the f levels of Gd, so the transitions from or to them are unreliable.", "Spin–orbit coupling, which is left out, may change the gap and this spectrum.", "The onsets rest on HSE06's gap, which is too narrow in such halides, and leave out excitons, which lower a real edge and so take back part of that error. In our tests on five, that gap lay from 1.5 eV under the measured edge of absorption to 0.3 above it.", "The remaining notes are on the crystal's structure and ground state.", "The gap of a halide in r²SCAN+rVV10 is typically 25 to 35% too narrow, by our tests.", "r²SCAN+rVV10 can choose the wrong magnetic order, or give one to a crystal that really has none."], "caution": "The crystal's structure or ground state is in some doubt; see the notes after the results.", "values": {"refractive_index_at_long_wavelengths": 1.79, "electronic_permittivity": 3.21, "refractive_index_at_589_nm": 1.82, "refractive_index_at_589_nm_by_polarisation": {"perpendicular to the ab plane": 1.8, "along a": 1.84, "along b": 1.84}, "birefringence_at_long_wavelengths": 0.033, "birefringence_at_589_nm": 0.036, "abbe_number": 34, "onset_of_direct_absorption_at_1_per_μm_eV": 5.02, "onset_above_band_gap_eV": 0.12, "onset_of_direct_absorption_at_10_per_μm_eV": 5.27, "direct_absorption_at_589_nm_per_μm": 0, "efficiency_of_an_ideal_solar_cell_0.5_μm_thick_by_direct_absorption_percent": 0.0}, "structure": {"cell": {"a": 6.667, "b": 11.536, "c": 6.304, "beta": 110.51}, "sites": [["Gd", "2a", 0, 0, 0], ["In", "2a", 0, 0.668, 0], ["Cl", "4c", 0.227, 0.8256, 0.2514], ["Cl", "4c", 0.2317, 0.6633, 0.7578], ["Cl", "4c", 0.2443, 0.5141, 0.2467]], "relaxed_in": "r²SCAN+rVV10", "starting_structure": "a calculated one from the Open Quantum Materials Database"}, "ground_state": {"method": "r²SCAN+rVV10", "program": "dft", "energy_above_hull_meV_per_atom": 47, "magnetic_order": "ferromagnetic", "kind_of_order_is_decided_in_this_method": false}, "notes_on_the_results": {"notes": ["Every transition is moved up by 0.86 eV, which makes the least direct gap 4.90 eV, as in HSE06. That is also its band gap.", "The transition across r²SCAN+rVV10's least direct gap, at Γ, is weak: its Kane energy 2|p|²/m is 0.44 eV, as a mean over polarisations. The first transition at that point whose mean Kane energy is 1 eV or more lies 0.23 eV higher.", "Some polarisation reaches 1 per μm at 4.96 eV, and at 5.10 eV all of them do, a spread of 0.15 eV. The first polarisation lies perpendicular to the ab plane and the last along b, 90° apart.", "Up to 12 eV, the mean ε₂, smoothed by 0.1 eV, has peaks of 1.8 at 5.8 eV, 4.4 at 7.8 eV and 5.5 at 9.9 eV.", "The remaining notes are on the crystal's structure and ground state.", "The magnetic order is undecided, since the lowest states are too close to rank with confidence.", "The gap depends on the order: in r²SCAN+rVV10 and on the same k-points, another state, with opposed spins and no net moment, has a gap that is 0.06 eV wider."]}, "run_times": {"this_property": ["HSE06 single point with band energies (8 atoms, 3×3×3 k-mesh, bands at 5 k-points, spin-polarised): 14 s on 16 vCPUs (AMD EPYC).", "r²SCAN+rVV10 single point with independent-particle optics (8 atoms, 192 k-points, 93 bands, k·p interpolation between the k-points, spin-polarised): 88 s on 16 vCPUs (Intel Xeon).", "r²SCAN+rVV10 single point with independent-particle optics (8 atoms, 192 k-points, 1 k-point for the optics, 33 empty bands, spin-polarised): 45 s on 16 vCPUs (AMD EPYC).", "Together these used 39 vCPU-minutes."]}}